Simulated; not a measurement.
{"series": "AlH(EtCp)* (EtCp is ethylcyclopentadienyl, C7H9), on the clean faces of conductors", "what_changes": "the face", "about": "These values are gathered from the members' own records, and the series may have further members that aren't given here. A pair of members is compared in the methods that have both. The methods disagree on it if two put it in opposite orders, each by more than any stated margin, and it's otherwise too close to tell if one is within that margin. Signs are counted likewise. A percentage is null where the mean size is within the margin. Agreement between methods doesn't show that they're right.", "quantities": [{"quantity": "the energy of Al(solid) + 7 CH4(g) → AlH(EtCp)* + 9 H2(g), in eV", "methods_and_checks": ["Plane-wave PAW DFT. rev-vdW-DF2 made the structures and vibrations, from starts that learned potentials proposed, and r²SCAN+rVV10, optB88-vdW and RPBE are single points on those structures. optB88-vdW is close kin to rev-vdW-DF2, so their agreement shows little, and RPBE has no dispersion, so it binds large fragments too weakly. A star marks what is adsorbed. Each fragment is alone in its cell on a clean face, where a film that grows is crowded and rough. Energies are electronic, with no zero-point energy unless they say so. Against 9 binding energies of H, O and small molecules on Ru, Rh and Ir, derived from measurements, the mean absolute error was 0.33 eV (29% of the mean size) in rev-vdW-DF2, 0.49 (43%) in r²SCAN+rVV10, 0.33 (29%) in optB88-vdW and 0.29 (25%) in RPBE. In rev-vdW-DF2, all of them were too strong. RPBE's error is mostly that of NH₃ and two alkanes, which it binds too weakly or not at all. In rev-vdW-DF2, 7 differences between them of over 0.2 eV (0.61 on average) were 25% off, and 100% had the right sign. So rev-vdW-DF2 missed our pass mark (0.2 eV and 25%, with differences under 50% off and 85% right in sign). Trends between faces are barely tested. No measured case had a halogen, a precursor or a large ligand, or was on Mo or a compound. In all 26 whole reactions that were checked against tabulated enthalpies (of metal halides, carbonyls and RuO₄), all four methods put the way from the gaseous precursor to the film too far uphill, by a mean 1.6 to 1.9 eV a molecule (47% to 57% of the mean size). Their spread doesn't show this error, and how it's shared among the steps is unknown."], "members": [{"member": "CoAl(110)", "note": "It has a ring that lies on the slab, and holds its Al by only one carbon, so it's well on the way to splitting. In DFT 2 of its 5 starts didn't stay whole, and the lowest of those became Al(EtCp)* + H*, so this minimum may be a high and short-lived one, whose energy is no guide to how strongly the face binds it.", "rev-vdW-DF2": 4.5, "r²SCAN+rVV10": 4.96, "optB88-vdW": 4.64, "RPBE": 7.37}, {"member": "IrAl(110)", "note": "It has a ring that lies on the slab, and holds its Al by only one carbon, so it's well on the way to splitting.", "rev-vdW-DF2": 4.2, "r²SCAN+rVV10": 4.66, "optB88-vdW": 4.3, "RPBE": 6.85}, {"member": "NiAl(100)", "note": "It has a ring that lies on the slab, and holds its Al by only one carbon, so it's well on the way to splitting. In DFT 2 of its 6 starts didn't stay whole, and the lowest of those became AlH* + (EtCp)*, so this minimum may be a high and short-lived one, whose energy is no guide to how strongly the face binds it.", "rev-vdW-DF2": 4.67, "r²SCAN+rVV10": 5.52, "optB88-vdW": 4.46, "RPBE": 7.17}, {"member": "NiAl(110)", "note": "In DFT 3 of its 5 starts didn't stay whole, and the lowest of those became Al(EtCp)* + H*, so this minimum may be a high and short-lived one, whose energy is no guide to how strongly the face binds it.", "rev-vdW-DF2": 5.63, "r²SCAN+rVV10": 6.31, "optB88-vdW": 5.49, "RPBE": 7.55}, {"member": "Ni₂Al₃(10-11)", "rev-vdW-DF2": 5.77, "r²SCAN+rVV10": 6.66, "optB88-vdW": 5.57, "RPBE": 7.41}, {"member": "RuAl(100)", "rev-vdW-DF2": 6.05, "r²SCAN+rVV10": 6.89, "optB88-vdW": 5.86, "RPBE": 7.96}, {"member": "RuAl(110)", "note": "It has a ring that lies on the slab, and holds its Al by only one carbon, so it's well on the way to splitting. In DFT 2 of its 8 starts didn't stay whole, and the lowest of those became Al(EtCp)* + H*, so this minimum may be a high and short-lived one, whose energy is no guide to how strongly the face binds it.", "rev-vdW-DF2": 3.99, "r²SCAN+rVV10": 4.66, "optB88-vdW": 4.05, "RPBE": 6.81}], "agreement": {"margin": 0.05, "all methods but RPBE": {"on_each_member's_sign": {"agree": 7, "disagree": 0}, "on_each_pair's_order": {"agree": 19, "disagree": 1, "too_close_to_tell": 1}}, "all methods": {"on_each_member's_sign": {"agree": 7, "disagree": 0}, "on_each_pair's_order": {"agree": 17, "disagree": 2, "too_close_to_tell": 2}}, "r²SCAN+rVV10 against rev-vdW-DF2": {"on_each_member's_sign": {"agree": 7, "disagree": 0}, "on_each_pair's_order": {"agree": 20, "disagree": 0, "too_close_to_tell": 1}, "mean_difference": 0.693, "mean_absolute_difference_as_percent_of_the_mean_size": 13.9, "mean_absolute_difference_in_changes_between_members_as_percent_of_their_mean_size": 21.4}, "optB88-vdW against rev-vdW-DF2": {"on_each_member's_sign": {"agree": 7, "disagree": 0}, "on_each_pair's_order": {"agree": 20, "disagree": 1}, "mean_difference": -0.0629, "mean_absolute_difference_as_percent_of_the_mean_size": 3.0, "mean_absolute_difference_in_changes_between_members_as_percent_of_their_mean_size": 18.2}, "RPBE against rev-vdW-DF2": {"on_each_member's_sign": {"agree": 7, "disagree": 0}, "on_each_pair's_order": {"agree": 17, "disagree": 2, "too_close_to_tell": 2}, "mean_difference": 2.33, "mean_absolute_difference_as_percent_of_the_mean_size": 46.9, "mean_absolute_difference_in_changes_between_members_as_percent_of_their_mean_size": 59.7}}}]}